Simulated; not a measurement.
{"formula": "Na5CuO2Te", "space_group": "P4/mmm", "property": "band gap", "method": {"name": "HSE06, without phonons or spin–orbit coupling, but for the values that name the coupling", "program": "dft", "known_error": "In our tests on 80 compounds of Cu or Ag, HSE06 missed the measured gap by 0.35 eV on average, and was usually too narrow."}, "notes": ["The change that spin–orbit coupling makes to the gap is from HSE06 made self-consistent with it."], "structure": {"cell": {"a": 4.699, "c": 8.32}, "sites": [["Na", "1a", 0, 0, 0], ["Na", "4i", 0, 0.5, 0.2581], ["Cu", "1b", 0, 0, 0.5], ["O", "2g", 0, 0, 0.2857], ["Te", "1c", 0.5, 0.5, 0]], "relaxed_in": "r²SCAN", "starting_structure": "a calculated one, made by putting other elements into a structure from the Materials Project or the Crystallography Open Database and relaxing it with the learned potential PET-OMat"}, "values": {"band_gap_eV": 2.67, "gap_type": "indirect", "valence_top_at": "Z", "conduction_bottom_at": "Γ", "least_direct_gap_eV": 2.88, "least_direct_gap_at": "Γ", "band_gap_with_spin_orbit_eV": 2.47, "least_direct_gap_with_spin_orbit_eV": 2.63}, "ground_state": {"method": "r²SCAN", "program": "dft", "energy_above_hull_meV_per_atom": 0, "band_gap_eV": 1.89, "band_gap_with_spin_orbit_eV": 1.79, "magnetic_order": "none"}, "run_times": {"this_property": ["HSE06 single point with band energies, 2 runs (9 atoms): 9 s (18 k-points, bands at 1 k-point) and 13 s (75 k-points, bands at 6 k-points) on 16 vCPUs (Intel Xeon).", "HSE06+SOC single point with band energies (9 atoms, 18 k-points, bands at 1 k-point): 26 s on 16 vCPUs (Intel Xeon).", "Together these used 13 vCPU-minutes."]}}